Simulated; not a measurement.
{"formula": "BaSi(PO4)2", "space_group": "C2/m", "property": "electric field gradients and quadrupole couplings", "method": {"name": "r²SCAN", "program": "dft", "known_error": "In our tests on 74 crystals, 83 quadrupole couplings of various elements lay typically 10% from the measured ones, and within 25% four times in five, though small ones can be far off."}, "notes": ["The gradients are for atoms at rest. Vzz is the tensor's principal value of largest size. A coupling is the size of eQVzz/h, for the isotope's tabulated quadrupole moment Q (Stone, IAEA, INDC(NDS)-0833, 2021). A site's number counts its element's sites in the structure's order.", "The remaining notes are on the crystal's structure and ground state.", "The gap in r²SCAN is typically 20 to 30% too narrow, by our tests."], "values": {"sites": {"Ba": {"Vzz_1e21_V_per_m2": -9.12, "asymmetry": 0.35, "isotope": "137Ba", "quadrupole_coupling_size_MHz": 52.0, "highest_NQR_line_MHz": 26.5}, "Si": {"Vzz_1e21_V_per_m2": -1.26, "asymmetry": 0.46}, "P": {"Vzz_1e21_V_per_m2": -2.45, "asymmetry": 0.01}, "O1": {"Vzz_1e21_V_per_m2": 12.8, "asymmetry": 0.26, "Vzz_axis": "towards a neighbouring P", "isotope": "17O", "quadrupole_coupling_size_MHz": 7.94, "highest_NQR_line_MHz": 2.35}, "O2": {"Vzz_1e21_V_per_m2": 7.83, "asymmetry": 0.02, "Vzz_axis": "towards a neighbouring P", "isotope": "17O", "quadrupole_coupling_size_MHz": 4.85, "highest_NQR_line_MHz": 1.45}, "O3": {"Vzz_1e21_V_per_m2": 11.4, "asymmetry": 0.36, "Vzz_axis": "at 14° to its shortest bond (to P)", "isotope": "17O", "quadrupole_coupling_size_MHz": 7.03, "highest_NQR_line_MHz": 2.06}}}, "structure": {"cell": {"a": 7.902, "b": 4.974, "c": 7.659, "beta": 94.73}, "sites": [["Ba", "2a", 0, 0, 0], ["Si", "2c", 0, 0, 0.5], ["P", "4i", 0.3658, 0, 0.6909], ["O", "4i", 0.2171, 0, 0.5524], ["O", "4i", 0.3203, 0, 0.8793], ["O", "8j", 0.0233, 0.2478, 0.3348]], "relaxed_in": "r²SCAN", "starting_structure": "a calculated one from the Open Quantum Materials Database"}, "ground_state": {"method": "r²SCAN", "program": "dft", "energy_above_hull_meV_per_atom": 0, "magnetic_order": "none"}, "notes_on_the_results": {"notes": ["By Löwdin's projections, O1's p orbital along the axis of Vzz holds 1.52 electrons, and the two across it 1.82 each on average; O2's p orbital along the axis of Vzz holds 1.56 electrons, and the two across it 1.76 each on average; O3's p orbital along the axis of Vzz holds 1.52 electrons, and the two across it 1.80 each on average. These counts move charge from anions to cations, so they compare only between sites with like neighbours, and to about 0.03 electron. They can explain a change of tens of percent in a gradient, but no smaller one."]}, "run_times": {"this_property": ["r²SCAN single point with electric field gradients (12 atoms, 256 k-points): 7 s on 4 vCPUs (AMD EPYC).", "r²SCAN single point (12 atoms, 256 k-points): 11 s on 4 vCPUs (AMD EPYC).", "Together these used 72 vCPU-seconds."]}}